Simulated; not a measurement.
{"formula": "GaTh4Se3", "space_group": "Pm-3m", "property": "relaxed structure and formation energy", "method": {"name": "r²SCAN+rVV10", "program": "our DFT code"}, "notes": ["A learned potential took the relaxation's first steps, and DFT finished it. No distortion of lower symmetry was looked for, except any that an order of spins or orbitals brings, so the crystal may be unstable against one.", "The values with spin–orbit coupling rest on a further run, with no atom moved. All the others leave it out. In our tests on ThN and ThTe, the coupling raised the formation energy by 0.01 eV per atom in our DFT code, but by 0.06 and 0.03 in VASP.", "The hull is built from a list of measured and predicted phases of these elements, in the same method. Most of those were relaxed by a learned potential and then loosely by DFT, which in a few left the potential's cell as it was.", "In our tests the cohesive energies of Th to Cm missed by up to 1 eV per atom.", "The states at the Fermi level are averaged over about 0.1 eV.", "A label such as Th1 counts that element's sites, in the structure's order.", "The formation energy is relative to α-Ga, fcc Th and trigonal Se.", "Our list of phases has no other structure of this formula, so none was compared.", "Thorium has no stable isotope, so this crystal is radioactive."], "values": {"formation_energy_eV_per_atom": -1.485, "energy_above_hull_meV_per_atom": 0, "cohesive_energy_eV_per_atom": 6.05, "band_gap_eV": 0.0, "states_at_fermi_level_per_eV_per_atom": 0.77, "unenhanced_sommerfeld_coefficient_mJ_per_K2_per_mol_of_atoms": 1.8, "density_g_per_cm3": 9.65, "volume_Å3_per_atom": 26.57, "magnetic_order": "none", "formation_energy_with_spin_orbit_eV_per_atom": -1.48, "band_gap_with_spin_orbit_eV": 0.0, "states_at_fermi_level_with_spin_orbit_per_eV_per_atom": 0.75, "dimensions_of_bonding": 3, "is_polar": false, "nearest_neighbours_Å": {"Ga–Th": 2.98, "Th–Se": 2.98}, "neighbours": {"Ga": "6 Th at 2.98 Å [octahedron]", "Th1": "6 Se at 2.98 Å [ThSe₆ octahedron]", "Th2": "2 Ga at 2.98 Å and 4 Se at 2.98 Å", "Se": "6 Th at 2.98 Å"}, "lowest_mixture_of_other_formulas": [{"formula": "GaTh5Se4", "space_group": "I4/m", "share_of_atoms": 0.833, "formation_energy_eV_per_atom": -1.533, "structure_is_from": "Alexandria"}, {"formula": "Th2GaSe", "space_group": "Cmcm", "share_of_atoms": 0.167, "formation_energy_eV_per_atom": -1.185, "structure_is_by_analogy": true}], "energy_above_that_mixture_meV_per_atom": -10}, "structure": {"cell": {"a": 5.968}, "sites": [["Ga", "1a", 0, 0, 0], ["Th", "1b", 0.5, 0.5, 0.5], ["Th", "3d", 0.5, 0, 0], ["Se", "3c", 0, 0.5, 0.5]], "relaxed_in": "r²SCAN+rVV10", "before_relaxation": {"source": "a calculated one from the Alexandria database", "space_group": "Pm-3m", "cell": {"a": 5.99}, "sites": [["Ga", "1a", 0, 0, 0], ["Th", "1b", 0.5, 0.5, 0.5], ["Th", "3d", 0.5, 0, 0], ["Se", "3c", 0, 0.5, 0.5]]}}, "notes_on_the_results": {"notes": ["Through its 6 Se, Th1 shares edges with 12 Th, and corners with 6 Th (Th–Se–Th 180°). Through its 4 Se, Th2 shares edges with 4 Th, and corners with 12 Th (Th–Se–Th 90 to 180°). That count leaves out Ga.", "The relaxed crystal is itself among the listed phases, one from Alexandria.", "No lower state came from starting with parallel or opposed spins."], "on_the_method": {"known_error": "On compounds with a large volume per atom in our tests, it missed measured formation enthalpies by 0.06 eV per atom and volumes by 1.7% on average. Its competing phases and elements may have used any of our builds. Put on one zero, their energies agreed within 0.13 meV per atom in nine of ten, but about one magnetic run in fifty ended in another state."}}, "run_times": {"relaxation_and_ground_state": ["The learned potential PET-MAD, first guess at the structure, which DFT may not use (8 atoms): 15 s on 4 vCPUs (Intel Xeon).", "Our DFT code, r²SCAN+rVV10 single point, 9 runs (8 atoms): from 12 s (256 k-points, light settings) to 31 s (256 k-points, spin-polarised, light settings) on 4 vCPUs (Intel Xeon), summing to 3.0 min.", "Our DFT code, r²SCAN+rVV10 single point, 2 runs (16 atoms, 128 k-points, spin-polarised, light settings): 5 to 27 s each on 16 vCPUs.", "Our DFT code, r²SCAN+rVV10 relaxation (8 atoms, 256 k-points, 4 steps): 8 s on 16 vCPUs (Intel Xeon).", "Our DFT code, r²SCAN+rVV10 single point with band energies (8 atoms, 256 k-points, bands at 72 k-points): 31 s on 4 vCPUs (Intel Xeon).", "Our DFT code, r²SCAN+rVV10 single point with density of states (8 atoms, 5×5×5 k-mesh, 10×10×10 k-mesh for the density of states): 16 s on 4 vCPUs (Intel Xeon).", "Our DFT code, r²SCAN+rVV10+SOC single point with density of states (8 atoms, 5×5×5 k-mesh, 10×10×10 k-mesh for the density of states): 9 s on 16 vCPUs (AMD EPYC).", "Together these used 29 vCPU-minutes."]}}